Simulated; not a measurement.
{"formula": "LiAuBr4", "space_group": "P2_1/c", "property": "refractive index and optical absorption", "method": {"name": "r²SCAN+rVV10 by independent particles, moved to HSE06's gap, without excitons, local fields, phonons or spin–orbit coupling", "program": "dft", "known_error": "In our tests on 54 crystals with direct gaps over 1.2 eV, it missed the refractive index measured below the gap by 3% on average, while Abbe numbers were about a quarter too high, and absorption near the edge was often only half the measured."}, "notes": ["Local fields would lower the index and the absorption most for light polarised perpendicular to its layers. In our tests on four layered semiconductors, that index less the one within the layers was 0.2 to 0.6 too high, so a large birefringence may be half the real one, and a small one many times too small or of the wrong sign. If p, d or f levels of Au form a band edge, spin–orbit coupling mixes them, which can brighten a weak or forbidden transition, though not one that parity forbids, and can shrink the spread between polarisations.", "The onsets share the error of HSE06's gap. In our one test on a compound with trivalent Cu, Ag or Au, the mixed-valent AgO, HSE06's gap was a few tenths of an eV narrower than the measured one, though it often overstates other metals' gaps between d levels.", "Coordinates of k are in the reciprocal axes of the conventional cell.", "The remaining notes are on the crystal's structure and ground state.", "In our tests on compounds of Rh, Ir, Pd, Pt or Au with oxygen or a halogen, the gap in r²SCAN+rVV10 was typically 30 to 50% narrower than HSE06's, which may itself be too wide."], "caution": "Some of these results are doubtful; see the notes after them.", "values": {"refractive_index_at_long_wavelengths": 2.38, "electronic_permittivity": 5.68, "refractive_index_at_589_nm": 2.98, "refractive_index_at_589_nm_by_polarisation": {"along b": 2.63, "at 9° from c": 2.97, "nearly perpendicular to the bc plane": 3.3}, "birefringence_at_long_wavelengths": 0.387, "birefringence_at_589_nm": 0.67, "abbe_number": null, "onset_of_direct_absorption_at_1_per_μm_eV": 2.0, "onset_above_band_gap_eV": 0.17, "onset_of_direct_absorption_at_10_per_μm_eV": 2.41, "direct_absorption_at_589_nm_per_μm": 2.6, "efficiency_of_an_ideal_solar_cell_0.5_μm_thick_by_direct_absorption_percent": 20.3}, "structure": {"cell": {"a": 6.584, "b": 4, "c": 13.41, "beta": 116.29}, "sites": [["Li", "2a", 0, 0, 0], ["Au", "2d", 0.5, 0, 0.5], ["Br", "4e", 0.1927, 0.162, 0.8601], ["Br", "4e", 0.2984, 0.5016, 0.1164]], "relaxed_in": "r²SCAN+rVV10", "starting_structure": "a calculated one from the Open Quantum Materials Database"}, "ground_state": {"method": "r²SCAN+rVV10", "program": "dft", "energy_above_hull_meV_per_atom": 0, "magnetic_order": "none"}, "notes_on_the_results": {"notes": ["Every transition is moved up by 0.73 eV, which makes the least direct gap 1.97 eV, as in HSE06. The band gap in HSE06 is 1.83 eV, and without phonons nothing is absorbed between the two.", "The transition across r²SCAN+rVV10's least direct gap, at the zone-boundary point k = (0.5, 0, 0), is forbidden or nearly so: its Kane energy 2|p|²/m is under 0.01 eV. The first transition at that point whose mean Kane energy is 1 eV or more lies 1.40 eV higher.", "Some polarisation reaches 1 per μm at 1.98 eV, and at 2.33 eV all of them do, a spread of 0.35 eV. The first polarisation lies at 52° from c and the last at 17° from c, 69° apart.", "Up to 9 eV, the mean ε₂, smoothed by 0.1 eV, has peaks of 7.7 at 3.0 eV, 5.1 at 5.0 eV, 2.6 at 6.5 eV and 6.6 at 8.7 eV.", "Light of 589 nm lies above the direct gap, so the index there is the real part of a complex one, which we haven't tested and which can change fast with the wavelength. The mean index rises by 0.5885 from 656 to 486 nm, for an Abbe number of 3.4, which doesn't count, since the crystal absorbs at or near those wavelengths.", "Sunlight (AM1.5G) offers 18.8 mA/cm² above the band gap of 1.83 eV, of which a film 500 nm thick on a mirror, with no reflection at its front, absorbs 14.4 by direct transitions. With only the radiative loss of a perfect absorber with that gap, a film's efficiency would be 20.3%.", "In hindsight, the test on AgO probably shows no error of HSE06's.", "The remaining notes are on the crystal's structure and ground state.", "Learned potentials relaxed some other structures of this formula and put them higher, and DFT didn't calculate them, so one may still be lower."]}, "run_times": {"this_property": ["HSE06 single point (12 atoms, 48 k-points): 19 s on 16 vCPUs (AMD EPYC).", "r²SCAN+rVV10 single point with independent-particle optics (12 atoms, 60 k-points, 30-point k-mesh for the optics, 108 bands, k·p interpolation between the k-points): 75 s on 4 vCPUs (AMD EPYC).", "r²SCAN+rVV10 single point with independent-particle optics (12 atoms, 60 k-points, 1 k-point for the optics, 19 empty bands): 32 s on 4 vCPUs (AMD EPYC).", "Together these used 12 vCPU-minutes."]}}